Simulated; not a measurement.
{"formula": "Ba4B2ON4", "space_group": "Cmce", "property": "point defect", "of": {"defect": "B vacancy"}, "method": {"name": "HSE06 supercell at one k-point, with the atoms held where r²SCAN left them after a search in PBEsol, and corrected for its size", "program": "VASP 6.6.1, with our DFT code for the band gap and the permittivities, and pydefect 0.10.1 for the correction"}, "notes": ["Charges from +3 to −3 were calculated, in a supercell of 66 atoms whose images lie 10.3 Å apart. There, at one mean-value k-point, away from Γ, VASP relaxed 28 defect structures with PBEsol, and then, with r²SCAN, the best at each charge that the defect held. A relaxation stops, often at its first step in the second functional, once it is predicted to gain under 4 meV more in the first or 8 meV in the second, and that gain is counted. One that runs out of steps may have up to 50 meV left. The size correction (after Kumagai and Oba) uses a static permittivity of 16.3 to 18.0 by axis.", "Each charge's spin was chosen at a k-point that splits degenerate levels, and in PBEsol unless another came close there, so a higher one may be the true one.", "The remaining notes are on the crystal's structure and ground state.", "The gap in r²SCAN is typically 20 to 30% too narrow, by our tests."], "caution": "Some of these results are doubtful; see the notes after them.", "values": {"host_band_gap_eV": 4.0, "stable_charges": [3, 2, 1, 0, -1, -3], "transition_levels": [{"charges": "+3/+2", "above_valence_band_eV": 0.04, "below_conduction_band_eV": 3.97}, {"charges": "+2/+1", "above_valence_band_eV": 1.59, "below_conduction_band_eV": 2.41}, {"charges": "+1/0", "above_valence_band_eV": 2.74, "below_conduction_band_eV": 1.26}, {"charges": "0/-1", "above_valence_band_eV": 3.01, "below_conduction_band_eV": 1.0}, {"charges": "-1/-3", "above_valence_band_eV": 3.13, "below_conduction_band_eV": 0.87}]}, "structure": {"cell": {"a": 15.813, "b": 7.295, "c": 7.323}, "sites": [["Ba", "8d", 0.1741, 0, 0], ["Ba", "8f", 0, 0.1936, 0.3065], ["B", "8d", 0.3623, 0, 0], ["O", "4a", 0, 0, 0], ["N", "16g", 0.1342, 0.13, 0.6289]], "relaxed_in": "r²SCAN", "starting_structure": "a measured one from the Crystallography Open Database"}, "ground_state": {"method": "r²SCAN", "program": "our DFT code", "energy_above_hull_meV_per_atom": 0, "magnetic_order": "none"}, "notes_on_the_results": {"notes": ["VASP then ran HSE06 on seven of the defect's structures and on the perfect cell, with the atoms held. Those are the states that were stable in r²SCAN or might become so, and the hybrid hasn't tested any other charge. The valence-band top is the perfect cell's highest level, moved by r²SCAN's step from its k-point to the true top, and the gap of 4.0 eV is HSE06's by our DFT code.", "As the Fermi level rises through the gap, the defect's charge goes from +3 to +2, then +1, then 0, then −1, then −3. (+3/+2) lies 0.04 eV above the valence-band top and 3.97 eV below the conduction-band bottom. (+2/+1) lies 1.59 eV above the valence-band top and 2.41 eV below the conduction-band bottom. (+1/0) lies 2.74 eV above the valence-band top and 1.26 eV below the conduction-band bottom. (0/−1) lies 3.01 eV above the valence-band top and 1.00 eV below the conduction-band bottom. (−1/−3) lies 3.13 eV above the valence-band top and 0.87 eV below the conduction-band bottom. It takes more than one electron at once (negative U), and there the charge −2 lies 0.44 eV higher.", "Counting from the valence-band top, the study from r²SCAN's energies, in the same gap, has (+3/+2) at 0.22 eV; (+2/+1) at 1.43 eV; (+1/0) at 2.66 eV; (0/−1) at 2.96 eV; (−1/−3) at 3.05 eV.", "At a charge of −3, its 2 nearest N (at first 1.34 Å away) move about 0.35 Å outwards. At a charge of −1, its 2 nearest N (at first 1.34 Å away) move about 0.55 Å inwards, and two N have formed a bond of 1.45 Å. At a charge of 0, with one unpaired electron and 86% of the atoms' spin on two N, its 2 nearest N (at first 1.34 Å away) move about 0.65 Å inwards, and two N have formed a bond of 1.34 Å. At a charge of +1, with two unpaired electrons and 87% of the atoms' spin on two N, its 2 nearest N (at first 1.34 Å away) move about 0.7 Å inwards, and two N have formed a bond of 1.27 Å. At a charge of +2, with one unpaired electron and 93% of the atoms' spin on two N, its 2 nearest N (at first 1.34 Å away) move about 0.75 Å inwards, and two N have formed a bond of 1.19 Å.", "At a charge of +3, HSE06 leaves a force of 2.3 eV/Å, net of any in the perfect cell, on an atom, so that state might gain up to some tenths of an eV by relaxing.", "At a charge of −1 or above, the vacancy's holes can bond the anions around it in many ways. So further starting structures brought those anions together, or moved one towards the empty site. The most promising new structures, if any, were also relaxed in r²SCAN, and count where it finds them clearly lower. A still lower one isn't ruled out. That near the valence-band top, and at so high a charge, (+3/+2) may not lie in the gap at all, given the error of the correction for the cell's size.", "In the study in r²SCAN, the last hole at a charge of +3 is bound hardly more deeply, if at all, than one that traps itself in the perfect crystal, which gains 0.25 eV with its self-interaction avoided. So it may belong or pass to the host, and that charge may not be stable. HSE06 often makes so wide a gap too narrow, by a few tenths of an eV or, in the widest, by over 2 eV, so levels may lie further from one edge or both than is given, and one just inside the true gap may be missed."], "on_the_method": {"known_error": "This sort of defect wasn't checked systematically, but donors' levels deeper than 0.1 eV were 0.3 eV from measured ones on average, and anion vacancies' 0.5 eV."}}, "run_times": {"this_property": ["Our DFT code, r²SCAN single point (22 atoms, 36 k-points): 8 s on 4 vCPUs (AMD EPYC).", "Our DFT code, HSE06 single point with band energies, 2 runs (22 atoms, 3×3×3 k-mesh): 55 s (bands at 1 k-point) and 2.9 min (bands at 2 k-points) on 16 vCPUs.", "Our DFT code, r²SCAN single point with band energies (22 atoms, 48 k-points, bands at 4 k-points): 15 s on 4 vCPUs (AMD EPYC).", "Our DFT code, r²SCAN DFPT Γ-point phonons, permittivity and Born charges with their ground state (22 atoms, 36 k-points, further k-points of its own for the field's response): 55 s on 16 vCPUs (AMD EPYC).", "pydefect, finite-size charge corrections, 37 runs: 2 to 3 s each on 4 vCPUs, summing to 86 s.", "Its runs, timed or not, include those on the perfect crystal, and the semilocal search for the defect's structures."]}}